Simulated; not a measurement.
{"formula": "B3AsO6", "space_group": "C2", "property": "spontaneous polarisation and its reversal", "method": {"name": "r²SCAN, by the Berry phase along a path from a relaxed non-polar structure, at 0 K", "program": "The DFT code, with our own scripts for that structure, the path, the branch and the barrier", "known_error": "The error of these figures isn't known, since our tests against measurement counted no such run."}, "notes": ["Of six far references that were found, DFT was given only the two that a learned potential, PET-OMat, chose after relaxing each itself. No value here is the potential's.", "References were sought only in the crystal's primitive cell. An antipolar order that needs a larger cell wasn't tried, and could lie far lower, even below the crystal.", "The search can miss a real ferroelectric, as in our tests it did NaNO₂, which reverses by turning its groups.", "The remaining notes are on the crystal's structure and ground state.", "The gap in r²SCAN is typically 20 to 30% too narrow, by our tests."], "caution": "Some of these results are doubtful; see the notes after them.", "values": {"spontaneous_polarisation_μC_per_cm2": null, "switching_barrier_upper_bound_meV_per_atom": null, "polar_well_depth_upper_bound_meV_per_atom": null, "ideal_switching_field_upper_bound_MV_per_cm": null}, "structure": {"cell": {"a": 6.969, "b": 5.096, "c": 6.286, "beta": 105.82}, "sites": [["B", "2a", 0, 0, 0], ["B", "4c", 0.2457, 0.8395, 0.797], ["As", "2b", 0, 0.2132, 0.5], ["O", "4c", 0.0913, 0.1767, 0.1933], ["O", "4c", 0.1522, 0.8361, 0.9561], ["O", "4c", 0.1929, 0.9848, 0.6058]], "relaxed_in": "r²SCAN", "starting_structure": "a calculated one from the Alexandria database"}, "ground_state": {"method": "r²SCAN", "program": "dft", "energy_above_hull_meV_per_atom": 8, "magnetic_order": "none"}, "notes_on_the_results": {"notes": ["This run failed a check, so its figures are only in these notes, as calculated, and aren't given as values. The route that was found is so long and so high that it says little of the crystal's own polarisation.", "The polarisation came out as 60.0 μC/cm², along +b. The polarisation is the change from the reference, a non-polar structure halfway to the reversed crystal, on the one branch that the Berry phase follows over 10 points of a path from there to the crystal, which are interpolated and not relaxed. It is the charge that this route carries, and one that moves other atoms, or turns whole molecules, can give another size or the opposite sign.", "Relaxed with its symmetry held, the reference has space group C222, and came out 486 meV per atom above the crystal.", "With its own axes and origin, it has a = 4.389 Å, b = 8.193 Å and c = 5.227 Å, with B at 2a (0, 0, 0), B at 4k (0.25, 0.25, 0.6795), As at 2d (0, 0, 0.5), O at 4h (0, 0.2964, 0.5) and O at 8l (0.1878, 0.1018, 0.8288).", "From the reference to the crystal, the crystal's sites move along the polarisation by B1 0.00, B2 +0.46, As +1.09, O1 −0.05, O2 +0.13 and O3 −0.07 Å, measured from the mean of the O atoms.", "Barrier to reversal: at most 649 meV per atom, at 53% of the way from the crystal to the reference. The points between the two are interpolated and not relaxed, so the hump may be far smaller or absent on a better path, and another route could be easier. Without the hump, the barrier would be the reference's own height.", "No switching field is given, since the polarisation, as interpolated over 8 even steps, grows only slowly along part of the path, or falls there.", "The path has a gap at every point that was calculated, and the reference's is 2.80 eV.", "Another reference, in space group C222, lies 785 meV per atom above the crystal. Its unrelaxed path's barrier is 899 meV per atom. By that route the polarisation would be 168 μC/cm² along −b, since other atoms end in other places, and so more or less charge is carried across the crystal.", "The search found only far references, which take a large shear, or a shift of over 1.2 Å for some atom or 0.56 Å as a root mean square. A real crystal may well not switch by so long a route.", "A path with a barrier of over 300 meV per atom doesn't show that a field could reverse the crystal."]}, "run_times": {"this_property": ["The learned potential PET-OMat, screening of polarisation-switching paths (10 atoms, 6 paths): 26 s on 4 vCPUs (AMD EPYC).", "r²SCAN relaxation, 4 runs (10 atoms): from 10 s (120 k-points, 2 steps) to 24 s (96 k-points, 11 steps) on 4 vCPUs, summing to 63 s.", "r²SCAN relaxation (10 atoms, 400 k-points, 2 steps): 4 s on 16 vCPUs (AMD EPYC).", "r²SCAN single point (10 atoms, 480 k-points): 9 s on 4 vCPUs (AMD EPYC).", "r²SCAN single point with band energies, 3 runs (10 atoms): from 4 s (120 k-points, bands at 15 k-points) to 9 s (120 k-points, bands at 109 k-points) on 4 vCPUs (AMD EPYC), summing to 20 s.", "r²SCAN single point with band energies (10 atoms, 240 k-points, bands at 208 k-points): 12 s on 16 vCPUs (Intel Xeon).", "r²SCAN single point with Berry-phase polarisation, 11 runs (10 atoms): from 6 s to 13 s (both of those: 180 k-points) on 4 vCPUs, summing to 92 s.", "r²SCAN single point with Berry-phase polarisation, 10 runs (10 atoms, 847 k-points): 6 to 20 s each on 16 vCPUs, summing to 2.5 min.", "Together these used 57 vCPU-minutes."]}}